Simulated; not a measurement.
{"formula": "La2Rh2Ga", "space_group": "Cmce", "property": "relaxed structure and formation energy", "method": {"name": "r²SCAN", "program": "dft", "known_error": "On alloys and other crystals with few anions or none in our tests, it missed measured formation enthalpies by 0.05 eV per atom and volumes by 1.5% on average. Its competing phases and elements may have used one too. Put on one zero, their energies agreed within 0.13 meV per atom in nine of ten, but about one magnetic run in fifty ended in another state."}, "notes": ["A learned potential took the relaxation's first steps, and DFT finished it. No distortion of lower symmetry was looked for, except any that an order of spins or orbitals brings, so the crystal may be unstable against one.", "The hull is built from a list of measured and predicted phases of these elements, in the same method. Most of those were relaxed by a learned potential and then loosely by DFT, which in a few left the potential's cell as it was.", "In our tests the cohesive energies of 22 transition metals missed by 0.4 eV per atom on average, and a compound carries its elements' errors in proportion.", "The states at the Fermi level are averaged over about 0.1 eV.", "The formation energy is relative to double hcp La, fcc Rh and α-Ga."], "values": {"formation_energy_eV_per_atom": -0.834, "energy_above_hull_meV_per_atom": 20, "cohesive_energy_eV_per_atom": 5.15, "band_gap_eV": 0.0, "states_at_fermi_level_per_eV_per_atom": 0.84, "unenhanced_sommerfeld_coefficient_mJ_per_K2_per_mol_of_atoms": 1.98, "density_g_per_cm3": 8.34, "volume_Å3_per_atom": 22.03, "magnetic_order": "none", "dimensions_of_bonding": 3, "is_polar": false, "nearest_neighbours_Å": {"Rh–Ga": 2.55, "La–Rh": 2.96}, "neighbours": {"La": "6 Rh (2 at 2.96, 2 at 3.08 and 2 at 3.24 Å), 4 Ga (1 at 3.39, 2 at 3.47 and 1 at 3.50 Å) and 5 La (1 at 3.53, 2 at 3.73 and 2 at 3.77 Å)", "Rh": "2 Ga at 2.55 Å (134° apart), 6 La (2 at 2.96, 2 at 3.08 and 2 at 3.24 Å) and 2 Rh at 2.99 Å", "Ga": "4 Rh at 2.55 Å and 8 La (2 at 3.39, 4 at 3.47 and 2 at 3.50 Å) [icosahedron]"}, "lowest_mixture_of_other_formulas": [{"formula": "LaRhGa", "space_group": "Pnma", "share_of_atoms": 0.6, "formation_energy_eV_per_atom": -0.883, "structure_is_by_analogy": true}, {"formula": "LaRh", "space_group": "P6_3/mmc", "share_of_atoms": 0.4, "formation_energy_eV_per_atom": -0.812, "structure_is_from": "Alexandria"}], "energy_above_that_mixture_meV_per_atom": 20}, "structure": {"cell": {"a": 5.98, "b": 10.151, "c": 7.257}, "sites": [["La", "8f", 0, 0.1613, 0.4086], ["Rh", "8e", 0.25, 0.4014, 0.25], ["Ga", "4a", 0, 0, 0]], "relaxed_in": "r²SCAN", "before_relaxation": {"source": "a calculated one from the Open Quantum Materials Database", "space_group": "Cmce", "cell": {"a": 5.987, "b": 9.833, "c": 7.562}, "sites": [["La", "8f", 0, 0.1622, 0.4015], ["Rh", "8e", 0.25, 0.403, 0.25], ["Ga", "4a", 0, 0, 0]]}}, "notes_on_the_results": {"notes": ["Another structure of this formula, one from Alexandria in space group C2/c, lies 18 meV per atom below the crystal. That structure has a formation energy of −0.853 eV per atom and 22.0 Å³ per atom, and is listed with 10 atoms in its primitive cell. On its own mesh of k-points, that structure's gap is zero in r²SCAN.", "The relaxed crystal is itself among the listed phases, one from OQMD.", "No lower state came from starting with parallel or opposed spins."]}, "run_times": {"relaxation_and_ground_state": ["r²SCAN single point, 11 runs (10 atoms): from 14 s (144 k-points, light settings) to 44 s (144 k-points, spin-polarised, light settings) on 4 vCPUs (AMD EPYC), summing to 5.1 min.", "r²SCAN single point, 6 runs (spin-polarised, light settings): from 10 s to 33 s (both of those: 20 atoms, 72 k-points) on 16 vCPUs, summing to 1.7 min.", "r²SCAN relaxation, 2 runs (10 atoms): 17 s (180 k-points, 8 steps) and 22 s (480 k-points, 5 steps) on 16 vCPUs (AMD EPYC).", "r²SCAN single point with band energies (10 atoms, 192 k-points, bands at 214 k-points): 10 s on 16 vCPUs (AMD EPYC).", "Together these used 61 vCPU-minutes."]}}